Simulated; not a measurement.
{"formula": "La2Pt2In", "space_group": "P4/mbm", "property": "orbital make-up of the electronic states", "method": {"name": "r²SCAN, with Löwdin's projections of the states", "program": "our DFT code", "known_error": "In our tests on 61 crystals, our DFT code and VASP agreed within 0.05 eV on a centre and 1 point on a share nine times in ten, but another choice of orbitals often changes a share by 10 to 60% of itself, and typically moves a centre by 0.1 eV, or by 0.3 for an early metal's d and 0.7 for a metal's p."}, "notes": ["Our DFT code projects the states on free atoms' orbitals, made orthogonal by Löwdin's method, and our own script averages over energy, so counts and shares are approximate.", "A shell's centre is the mean energy of the middle 80% of its filled states, over all its element's atoms, and its marks are the means around their 10% and 90% points. Its count includes its share of the bonds, so a formally empty shell has one too.", "Energies are from the Fermi level, and states are counted down to −12 eV, or −17 for La 5d, In 5s and In 5p. A shell may have gaps between its marks, so its centre is a mean and needn't be a level. Weight in a distant band can pull a mark far out, and the centre too.", "Densities of states are of both spins, and are converged to about 5%, except beside narrow peaks and in dips. Those at the Fermi level are averaged over about 0.1 eV, so beside a steep edge they take in its tail.", "The rest of the states lies in shells that aren't named, such as most elements' outer s, or in no orbital, as between the atoms. Most metals' empty p shells aren't projected on, so their neighbours' counts and shares take in part of that weight.", "The d shell of La is wide enough to take in part of the neighbours' states, so its weight in the filled states and at the Fermi level can be too high.", "The f shell of La is empty in the free atom, so its count is mixed in from other states, and its weight in the filled states and at the Fermi level depends much on the projection.", "These states are calculated without spin–orbit coupling, which would split In 5p and Pt 5d."], "caution": "The crystal's structure or ground state is in some doubt; see the notes after the results.", "values": {"filled_shells": {"La 5d": {"electrons_per_atom": 2.1, "centre_eV": -2.8, "lower_mark_eV": -5.3, "upper_mark_eV": -0.3}, "La 4f": {"electrons_per_atom": 0.2, "centre_eV": -2.25, "lower_mark_eV": -4.0, "upper_mark_eV": -0.2}, "Pt 5d": {"electrons_per_atom": 9.0, "centre_eV": -3.26, "lower_mark_eV": -4.3, "upper_mark_eV": -2.2}, "In 5s": {"electrons_per_atom": 1.2, "centre_eV": -5.4, "lower_mark_eV": -6.6, "upper_mark_eV": -1.7}, "In 5p": {"electrons_per_atom": 2.0, "centre_eV": -2.1, "lower_mark_eV": -4.5, "upper_mark_eV": -0.3}}, "states_at_the_fermi_level_per_eV_per_atom": 0.64, "mean_states_per_eV_per_atom_in_ranges_from_the_fermi_level": {"−1.5 to 0 eV": 0.41, "−0.3 to 0 eV": 0.64, "0 to 0.3 eV": 0.56, "0 to 1.5 eV": 0.61}, "shares_at_the_fermi_level_percent": {"La 5d": 44, "In 5p": 22, "Pt 5d": 10, "La 4f": 6, "In 5s": 2, "the rest": 16}, "states_at_the_fermi_level_per_eV_per_atom_of_its_element": {"La 5d": 0.71, "La 4f": 0.099, "Pt 5d": 0.16, "In 5s": 0.052, "In 5p": 0.71}}, "structure": {"cell": {"a": 7.94, "c": 3.931}, "sites": [["La", "4g", 0.1738, 0.6738, 0], ["Pt", "4h", 0.3698, 0.8698, 0.5], ["In", "2b", 0, 0, 0.5]], "relaxed_in": "r²SCAN", "starting_structure": "a calculated one from the Alexandria database"}, "ground_state": {"method": "r²SCAN", "program": "our DFT code", "energy_above_hull_meV_per_atom": 10, "magnetic_order": "none"}, "notes_on_the_results": {"notes": ["Within 1.5 eV of the Fermi level the density of states, per eV and atom and averaged over about 0.1 eV, is highest (0.77) at the upper end of that range. Within 1.5 eV of the Fermi level it is lowest (0.18) at −1.35 eV.", "The remaining notes are on the crystal's structure and ground state.", "Learned potentials relaxed some other structures of this formula and put them higher, and DFT didn't calculate them, so one may still be lower."]}, "run_times": {"this_property": ["Our DFT code, r²SCAN single point with density of states (10 atoms, 225 k-points, 1,377-point k-mesh for the density of states): 22 s on 16 vCPUs (AMD EPYC)."]}}